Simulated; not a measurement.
{"formula": "Ca3TeO6", "space_group": "R-3", "property": "refractive index and optical absorption", "method": {"name": "r²SCAN by independent particles, moved to HSE06's gap, without excitons, local fields, phonons or spin–orbit coupling", "program": "dft", "known_error": "In our tests on 54 crystals with direct gaps over 1.2 eV, it missed the refractive index measured below the gap by 3% on average, while Abbe numbers were about a quarter too high, and absorption near the edge was often only half the measured."}, "notes": ["If p, d or f levels of Te form a band edge, spin–orbit coupling mixes them, which can brighten a weak or forbidden transition, though not one that parity forbids.", "The remaining notes are on the crystal's structure and ground state.", "The gap in r²SCAN is typically 20 to 30% too narrow, by our tests."], "values": {"refractive_index_at_long_wavelengths": 1.77, "electronic_permittivity": 3.13, "refractive_index_at_589_nm": 1.79, "refractive_index_at_589_nm_by_polarisation": {"across c": 1.79, "along c": 1.78}, "birefringence_at_long_wavelengths": 0.012, "birefringence_at_589_nm": 0.013, "abbe_number": 49, "onset_of_direct_absorption_at_1_per_μm_eV": 5.52, "onset_above_band_gap_eV": 0.56, "onset_of_direct_absorption_at_10_per_μm_eV": 6.04, "direct_absorption_at_589_nm_per_μm": 0, "efficiency_of_an_ideal_solar_cell_0.5_μm_thick_by_direct_absorption_percent": 0.0}, "structure": {"cell": {"a": 9.392, "c": 11.05}, "sites": [["Ca", "18f", 0.0389, 0.2684, 0.2085], ["Te", "3a", 0, 0, 0], ["Te", "3b", 0, 0, 0.5], ["O", "18f", 0.0262, 0.1767, 0.8955], ["O", "18f", 0.0287, 0.1863, 0.4047]], "relaxed_in": "r²SCAN", "starting_structure": "a calculated one from the Open Quantum Materials Database"}, "ground_state": {"method": "r²SCAN", "program": "dft", "energy_above_hull_meV_per_atom": 0, "magnetic_order": "none"}, "notes_on_the_results": {"notes": ["Every transition is moved up by 1.14 eV, which makes the least direct gap 5.26 eV, as in HSE06. The band gap in HSE06 is 4.96 eV, and without phonons nothing is absorbed between the two.", "The transition across r²SCAN's least direct gap, at Γ, is forbidden or nearly so: its Kane energy 2|p|²/m is under 0.01 eV. The first transition at that point whose mean Kane energy is 1 eV or more lies 0.27 eV higher.", "The polarisations' onsets lie close together: their spread, from where one reaches 1 per μm to where all do, is 0.06 eV.", "Up to 12 eV, the mean ε₂, smoothed, has peaks of 1.7 at 6.8 eV and 7.3 at 10.6 eV.", "The onsets share the error of HSE06's gap. In our tests on crystals other than halides to which it gave 4 to 6 eV, HSE06 missed 14 measured band gaps by 0.4 eV on average, nearly always too narrow, and 28 edges of absorption by as much, either way."]}, "run_times": {"this_property": ["HSE06 single point with band energies (20 atoms, 3×3×3 k-mesh, bands at 3 k-points): 22 s on 16 vCPUs (AMD EPYC).", "r²SCAN single point with independent-particle optics, 2 runs (20 atoms, 54 k-points): 23 s (1 k-point for the optics, 65 empty bands) and 10 min (91 empty bands) on 4 vCPUs (AMD EPYC).", "Together these used 47 vCPU-minutes."]}}